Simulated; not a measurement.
{"film": "amorphous In–Ga–Zn oxide (In:Ga:Zn = 2:3:1)", "defect": "an oxygen vacancy", "method": "Plane-wave PAW DFT in VASP 6.6.1, with the potentials In_d, Ga_d_GW, Zn, O and H, at 450 eV, in a periodic amorphous cell of about 72 metal atoms, made self-consistent at the one k-point (¼, ¼, ¼). Each run begins with a rough one in PBEsol, which in a charged cell gives a BRMIX warning, as it starts from neutral atoms. Every run is a single point at a structure that r²SCAN relaxed in our DFT code, in a cell that a learned potential had quenched. A defect's structure is a minimum from a search about one site. It needn't be the lowest there, nor its charge the stable one. The cell has one defect for about 100 O, and a uniform background cancels any charge. Its O are matched to the perfect film's by the least movement, which also names any vacant site, and a distance from the defect is from the nearest of that site and its H. r²SCAN and LAK are meta-GGAs, and HSE06 is a screened hybrid. A quadrupole coupling, as NMR sees it, is C_Q = eQV_zz/h, where V_zz is the largest principal value in size of the electric field gradient at the nucleus, with the atoms at rest and no spin. η is that tensor's asymmetry, from 0 to 1, and near 1 the sign of C_Q means little. Q is 2.85783 for ²H, −25.58 for ¹⁷O, 772 for ¹¹⁵In, 107 for ⁷¹Ga and 122 for ⁶⁷Zn, in mb (Pyykkö, Mol. Phys. 116, 1328, 2018), the last good to 8%. The cores are frozen, so their polarisation is left out. The atoms described are any H, any hydroxyl's O, the nearest metal to any H on metal and, where electrons are trapped, the nearby metal or pair of metals whose spheres gain most s electrons in r²SCAN. Beside an H, those must also match the metals that hold the electrons in our DFT code. If that leaves no O or no metal, the most changed one is added, which is that within 4 Å whose 1s level the defect moves most, up or down. In, Ga and Zn count as bonded to O within 2.65, 2.35 and 2.5 Å, and to H within 2.45, 2.2 and 2.25, and H to O within 1.3.", "film's_making": "The film is modelled by 8 cubic, periodic and stoichiometric cells of 174 atoms, with no surface and no hydrogen of their own. A learned potential cooled each from a melt, at 10 K/ps from 1,900 to 700 K, at no pressure. r²SCAN relaxed the cells to zero pressure, though a cube keeps a shear stress of about 1 GPa, and aged them: it put a vacancy (neutral, and +2) or a proton at each O, or a hydride beside each metal atom, relaxed, undid that and relaxed again, and kept any form that was over 0.04 eV lower with no O–O or metal–metal bond. A wider search can still find lower ones. A sputtered or ALD film isn't made so, and its structure may differ.", "known_errors": "Against PySCF's r²SCAN with all electrons in 11 small molecules, the gradients at In, Ga and Zn were on average 10 to 12% too small with the usual potentials, and 2 to 4% with semicore ones, which free the next s and p shells. With either they were about 4% too small at O, and 3% too large at H. In four cells of amorphous InGaZnO₄, semicore potentials raised In's by 10%, Ga's by 9% and Zn's by 4%. No value here is corrected for that. In five defects' cells with the usual potentials, a cutoff of 600 eV or four k-points moved an element's in r²SCAN by under 1% on average. No larger cell was tried, and no second code has repeated a film.", "lab_check": "Against seven measured couplings of Zn, Ga and O in crystalline oxides and hydroxides, r²SCAN's median miss was 20%, which misses our bar of 15%, LAK's 20% and HSE06's 18%. r²SCAN's were 20 to 26% too small at three Ga, 43% at the one Zn, and up to 17% too large at three O. With semicore potentials, which we tried afterwards, its median miss was 18%. We found none at In or H, or in a film.", "series": "Quadrupole couplings: oxygen vacancies in amorphous In–Ga–Zn oxide (In:Ga:Zn = 2:3:1)", "cell": {"name": "cell 7, site 124", "atoms_with_no_defect": "In24 Ga36 Zn12 O102", "side_Å": 12.98, "film's_density_g/cm³": 5.81}, "charge": "+2", "metals_about_the_vacant_site_in_the_perfect_film": "InGa2", "atoms_within_4_Å_of_the_defect_or_described_below,_by_their_numbers_in_this_cell,_xyz_in_Å": "the vacant site: 0.00 0.00 0.00; Ga 27: -0.70 1.79 0.42; O 148: -0.65 0.48 1.79; In 19: 1.00 -0.93 1.43; O 145: 0.22 2.05 -1.18; O 131: 0.86 -0.64 -2.51; O 126: 1.99 -1.95 -0.23; O 136: 2.38 0.79 1.62; Ga 31: -0.40 -1.97 -2.25; O 86: -1.09 -2.74 -0.78; Ga 47: 1.21 1.27 -2.52; O 83: -2.49 1.82 0.08; O 172: -0.41 -2.32 2.07; O 161: 2.86 0.78 -1.70; O 92: -2.08 -1.09 -2.52; Ga 24: 2.96 -1.04 -1.52; O 144: 0.10 3.33 1.13; Ga 45: -2.20 0.32 3.00; Ga 53: -2.87 -2.23 -1.29; Zn 63: -3.86 0.43 0.21; O 168: -3.68 -1.46 0.06; In 5: 1.92 2.77 2.12", "nuclei": [{"nucleus": "¹⁷O of atom 148", "is": "the most changed O within 4 Å", "neighbours_(and_how_many_O_each_metal_has)": "Ga at 1.89 Å (4 O), Ga at 1.97 Å (4 O), In at 2.20 Å (5 O)", "from_the_defect_Å": 1.97, "in_the_perfect_film": "Ga at 1.86 Å (4 O), Zn at 1.91 Å (4 O), In at 2.11 Å (5 O)", "moved_from_there_Å": 1.16, "in_the_perfect_film_in_r²SCAN": {"C_Q_MHz": 5.27, "η": 0.77}, "C_Q_MHz": {"r²SCAN": 5.95, "LAK": 5.55, "HSE06": 6.23}, "η": {"r²SCAN": 0.88, "LAK": 0.93, "HSE06": 0.84}}, {"nucleus": "¹¹⁵In of atom 19", "is": "the most changed metal within 4 Å", "neighbours": "O at 2.07, 2.09, 2.19, 2.20 and 2.21 Å; nearest metal Ga at 3.22 Å", "from_the_defect_Å": 1.98, "in_the_perfect_film": "O at 2.07, 2.07, 2.09, 2.11 and 2.33 Å; nearest metal Ga at 3.26 Å", "moved_from_there_Å": 0.43, "in_the_perfect_film_in_r²SCAN": {"C_Q_MHz": 206, "η": 0.97}, "C_Q_MHz": {"r²SCAN": 181, "LAK": 178, "HSE06": 190}, "η": {"r²SCAN": 0.73, "LAK": 0.75, "HSE06": 0.75}}], "other_atoms_within_4_Å": {"columns": "the atom (and its neighbours), its distance from the defect in Å, C_Q in MHz in the perfect film in r²SCAN, the same here in r²SCAN, LAK and HSE06, and η here in r²SCAN", "rows": ["Ga 27 (4 O) 1.97 11.8 20.3 20.2 20.9 0.48", "O 145 (InGa2, was InGa2Zn) 2.37 -3.02 4.98 4.68 5.20 0.94", "O 131 (Ga3) 2.73 4.89 2.72 2.56 2.87 0.96", "O 126 (InGa2, was Ga3) 2.80 4.20 5.67 5.33 5.89 0.38", "O 136 (In4) 2.98 -1.65 2.85 2.72 2.94 0.99", "Ga 31 (4 O, was 5 O) 3.01 -22.0 -25.6 -25.7 -26.8 0.38", "O 86 (InGa2) 3.05 4.58 5.22 4.85 5.43 0.84", "Ga 47 (5 O) 3.07 18.3 -11.7 -11.8 -12.2 0.45", "O 83 (Ga2Zn) 3.09 4.85 5.39 5.00 5.59 0.30", "O 172 (In2Ga) 3.14 4.82 4.59 4.26 4.82 0.24", "O 161 (In2Ga2, was InGa2) 3.42 -2.87 -1.82 -1.70 -1.94 0.83", "O 92 (InGa2) 3.45 5.23 5.42 5.01 5.65 0.35", "Ga 24 (4 O) 3.49 18.9 20.9 21.2 21.6 0.57", "O 144 (In3Ga, was In2Ga) 3.52 5.03 3.11 2.92 3.23 0.69", "Ga 45 (4 O) 3.74 -15.1 -18.8 -18.9 -19.6 0.45", "Ga 53 (4 O) 3.86 20.6 26.7 26.8 27.8 0.23", "Zn 63 (4 O) 3.89 24.3 24.5 24.9 24.9 0.37", "O 168 (GaZn2) 3.96 4.21 4.55 4.18 4.75 0.66", "In 5 (5 O) 3.98 201 157 154 165 0.62"]}, "run_times": ["r²SCAN ground state, with core levels and field gradients, in VASP, 2 runs (173 to 174 atoms): 613 to 748 s each on 16 vCPUs (AMD EPYC).", "LAK ground state, with core levels and field gradients, in VASP (173 atoms): 560 s on 16 vCPUs (Intel Xeon).", "HSE06 ground state, with core levels and field gradients, in VASP (173 atoms): 3,183 s on 16 vCPUs (AMD EPYC)."]}